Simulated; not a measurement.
{"formula": "Y2Mn2GeSiC", "space_group": "Cm", "property": "magnetic moments under pressure", "method": {"name": "r²SCAN, from cells of slightly less and more volume with the shape and atoms relaxed, at 0 K", "program": "dft", "known_error": "In our tests of r²SCAN on three strongly magnetic metals, the net moment's fall with pressure was within 12% of the measured one in two of them, but three times too small in YFe₂, and in 29 crystals whose d ln m/d ln V was 1 or more, another meta-GGA found no magnetic order in half, and typically differed by a factor of two in the rest."}, "notes": ["The remaining notes are on the crystal's structure and ground state.", "r²SCAN can give a metal moments that are too large, or that the real one lacks, and can choose the wrong order."], "values": {"log_moment_slope_with_log_volume": 1.39, "hydrostatic_bulk_modulus_GPa": 96.5}, "structure": {"cell": {"a": 10.914, "b": 3.882, "c": 7.019, "beta": 127.49}, "sites": [["Y", "2a", 0, 0, 0], ["Y", "2a", 0.1318, 0, 0.5764], ["Mn", "2a", 0.3636, 0, 0.1991], ["Mn", "2a", 0.7651, 0, 0.3668], ["Ge", "2a", 0.4249, 0, 0.6135], ["Si", "2a", 0.7113, 0, 0.9688], ["C", "2a", 0.565, 0, 0.2863]], "relaxed_in": "r²SCAN", "starting_structure": "a calculated one from the Open Quantum Materials Database"}, "ground_state": {"method": "r²SCAN", "program": "dft", "energy_above_hull_meV_per_atom": 2, "magnetic_order": "ferrimagnetic"}, "notes_on_the_results": {"notes": ["With 2% less and more volume (steps of 0.02 in ln V), and the shape and atoms relaxed, in the same magnetic order, the pressure changes by +2.01 and −1.85 GPa, which is a bulk modulus of 96.5 GPa. Each 1% of volume changes a by 0.37%, b by 0.26% and c by 0.38%, and the angles too.", "The integral of the spin density's size, which is 1.02 μB per atom, changes by −2.88% when squeezed and by +2.70% when stretched, so d ln m/d ln V is 1.39. The net moment changes by +0.014 and −0.012 μB per formula unit."]}, "run_times": {"this_property": ["r²SCAN relaxation in a fixed cell, 7 runs (7 atoms, 756 k-points, spin-polarised): from 27 s (1 step) to 62 s (4 steps) on 16 vCPUs (AMD EPYC), summing to 5.4 min."]}}